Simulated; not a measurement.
{"formula": "Sr2IrPt3Ge4", "space_group": "P-4m2", "property": "Mössbauer parameters", "of": {"nucleus": "193Ir"}, "method": {"name": "r²SCAN", "program": "dft", "known_error": "These runs use's own PAW data, which differ from the ground state's."}, "notes": ["Spin–orbit coupling is left out, which can move the gradients at and beside Ir and Pt. In our tests it moved some heavy elements' by next to nothing, and Bi's in Bi₂Se₃ by over half."], "values": {"sites": {"Ir": {"isomer_shift_mm_per_s": -0.64, "quadrupole_splitting_mm_per_s": -0.8, "Vzz_1e21_V_per_m2": -5.17, "asymmetry": 0, "Vzz_axis": "along c"}}}, "structure": {"cell": {"a": 4.277, "c": 10.525}, "sites": [["Sr", "2g", 0, 0.5, 0.2538], ["Ir", "1a", 0, 0, 0], ["Pt", "1b", 0.5, 0.5, 0], ["Pt", "2g", 0, 0.5, 0.6276], ["Ge", "1c", 0.5, 0.5, 0.5], ["Ge", "1d", 0, 0, 0.5], ["Ge", "2g", 0, 0.5, 0.8701]], "relaxed_in": "r²SCAN", "starting_structure": "a calculated one from the Alexandria database"}, "ground_state": {"method": "r²SCAN", "program": "dft", "energy_above_hull_meV_per_atom": 19, "magnetic_order": "none"}, "notes_on_the_results": {"notes": ["The parameters are for atoms at rest. Velocities are for the γ ray of 73 keV. The splitting has the sign of eQVzz, for the ground level's tabulated quadrupole moment Q of +751 mb (Stone, IAEA, INDC(NDS)-0833, 2021).", "At Ir, a coarser mesh of k-points changes the quadrupole splitting by 0.05 mm/s.", "By Löwdin's projections in the DFT code, Ir's d orbitals hold 8.08 electrons, and dxy + dx²−y² − (dxz + dyz)/2 − dz² is −0.20, with z along the axis of Vzz. These counts move charge from anions to cations, so they compare only between sites with like neighbours, and to about 0.03 electron. A positive imbalance makes Vzz more positive, but uneven p orbitals, which aren't counted, often outweigh it.", "The isomer shift is against Ir metal, from the density at the nucleus by a straight line that is fitted to the measured shifts of 7 sites. So few sites make the known error itself unsure, and five of them are complex ions, which we calculated in salts of our own choice."]}, "run_times": {"this_property": ["r²SCAN single point with electric field gradients (10 atoms, 2,000 k-points): 2.6 min on 4 vCPUs (Intel Xeon).", "r²SCAN single point with electric field gradients on a coarser k-mesh as a check (10 atoms, 968 k-points): 68 s on 4 vCPUs (Intel Xeon).", "r²SCAN single point (10 atoms, 432 k-points): 42 s on 4 vCPUs (AMD EPYC).", "Together these used 18 vCPU-minutes."]}}